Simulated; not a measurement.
{"formula": "La4BiSeS2", "space_group": "P2/m", "property": "relaxed structure and formation energy", "method": {"name": "r²SCAN+rVV10", "program": "dft"}, "notes": ["A learned potential took the relaxation's first steps, and DFT finished it. No distortion of lower symmetry was looked for, except any that an order of spins or orbitals brings, so the crystal may be unstable against one.", "The values with spin–orbit coupling rest on a further run, with no atom moved. All the others leave it out.", "The hull is built from a list of measured and predicted phases of these elements, in the same method. Most of those were relaxed by a learned potential and then loosely by DFT, which in a few left the potential's cell as it was.", "Without spin–orbit coupling, which lowers free atoms of Tl, Pb, Bi and Po, the cohesive energy is too high.", "The states at the Fermi level are averaged over about 0.1 eV.", "A label such as La1 counts that element's sites, in the structure's order.", "The formation energy is relative to double hcp La, rhombohedral Bi, trigonal Se and orthorhombic S₈.", "Our list of phases has no other structure of this formula, so none was compared."], "structure": {"cell": {"a": 7.461, "b": 4.31, "c": 7.544, "beta": 109.28}, "sites": [["La", "2m", 0.2512, 0, 0.729], ["La", "2n", 0.2678, 0.5, 0.2776], ["Bi", "1a", 0, 0, 0], ["Se", "1e", 0.5, 0.5, 0], ["S", "1f", 0, 0.5, 0.5], ["S", "1g", 0.5, 0, 0.5]], "relaxed_in": "r²SCAN+rVV10", "before_relaxation": {"source": "a calculated one from the Alexandria database", "space_group": "P2/m", "cell": {"a": 7.483, "b": 4.324, "c": 7.575, "beta": 109.23}, "sites": [["La", "2m", 0.2512, 0, 0.7284], ["La", "2n", 0.2688, 0.5, 0.2791], ["Bi", "1a", 0, 0, 0], ["Se", "1e", 0.5, 0.5, 0], ["S", "1f", 0, 0.5, 0.5], ["S", "1g", 0.5, 0, 0.5]]}}, "values": {"formation_energy_eV_per_atom": -2.084, "energy_above_hull_meV_per_atom": 44, "cohesive_energy_eV_per_atom": 5.62, "band_gap_eV": 0.0, "states_at_fermi_level_per_eV_per_atom": 0.45, "unenhanced_sommerfeld_coefficient_mJ_per_K2_per_mol_of_atoms": 1.06, "density_g_per_cm3": 6.58, "volume_Å3_per_atom": 28.62, "magnetic_order": "none", "formation_energy_with_spin_orbit_eV_per_atom": -2.081, "band_gap_with_spin_orbit_eV": 0.0, "states_at_fermi_level_with_spin_orbit_per_eV_per_atom": 0.46, "dimensions_of_bonding": 3, "is_polar": false, "nearest_neighbours_Å": {"La–S": 2.92, "La–Se": 3.12, "La–Bi": 3.2}, "neighbours": {"La1": "3 S (1 at 2.92 and 2 at 3.00 Å), 2 Se at 3.12 Å and 1 Bi at 3.20 Å", "La2": "3 S (2 at 2.92 and 1 at 3.00 Å), 1 Se at 3.13 Å, 2 Bi at 3.20 Å and 3 La (1 at 3.95 and 2 at 4.07 Å)", "Bi": "6 La at 3.20 Å [octahedron, angles 85 to 95°]", "Se": "6 La (4 at 3.12 and 2 at 3.13 Å)", "S1": "6 La at 3.00 Å", "S2": "6 La at 2.92 Å"}, "lowest_mixture_of_other_formulas": [{"formula": "LaS", "space_group": "Fm-3m", "share_of_atoms": 0.5, "formation_energy_eV_per_atom": -2.466, "structure_is_from": "the Materials Project"}, {"formula": "LaBi", "space_group": "Fm-3m", "share_of_atoms": 0.25, "formation_energy_eV_per_atom": -1.305, "structure_is_from": "the Materials Project"}, {"formula": "LaSe", "space_group": "Fm-3m", "share_of_atoms": 0.25, "formation_energy_eV_per_atom": -2.274, "structure_is_from": "the Materials Project"}], "energy_above_that_mixture_meV_per_atom": 44}, "notes_on_the_results": {"notes": ["Through its 2 Se and 3 S, La1 shares edges with 8 La, and corners with 9 La (La–S/Se–La 95 to 180°). Through its 1 Se and 3 S, La2 shares edges with 5 La, and corners with 10 La (La–S/Se–La 95 to 180°). That count leaves out Bi.", "No lower state came from starting with parallel spins."], "on_the_method": {"known_error": "On compounds with a large volume per atom in our tests, it missed measured formation enthalpies by 0.06 eV per atom and volumes by 1.7% on average. Its competing phases and elements may have used any of our builds. Put on one zero, their energies agreed within 0.13 meV per atom in nine of ten, but about one magnetic run in fifty ended in another state."}}, "run_times": {"relaxation_and_ground_state": ["The learned potential PET-MAD, first guess at the structure, which DFT may not use (8 atoms): 11 s on 4 vCPUs (Intel Xeon).", "r²SCAN+rVV10 single point, 2 runs (8 atoms): 15 s (128 k-points, light settings) and 23 s (48 k-points, spin-polarised) on 4 vCPUs (AMD EPYC).", "r²SCAN+rVV10 single point, 3 runs (8 atoms): from 9 s (128 k-points, spin-polarised, light settings) to 10 s (384 k-points) on 16 vCPUs (AMD EPYC), summing to 29 s.", "r²SCAN+rVV10 relaxation (8 atoms, 168 k-points, 4 steps): 12 s on 16 vCPUs (AMD EPYC).", "r²SCAN+rVV10 single point with band energies (8 atoms, 224 k-points, bands at 297 k-points): 15 s on 16 vCPUs (AMD EPYC).", "r²SCAN+rVV10 single point with density of states (8 atoms, 80 k-points, 640-point k-mesh for the density of states): 13 s on 16 vCPUs (AMD EPYC).", "r²SCAN+rVV10+SOC single point with density of states (8 atoms, 80 k-points, 640-point k-mesh for the density of states): 48 s on 16 vCPUs (AMD EPYC).", "Together these used 34 vCPU-minutes."]}}